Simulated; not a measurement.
{"reaction": "Ti(NEtMe)4 + SiH4 → TiH(NEtMe)3 + SiH3(NEtMe)", "what": "Exchange of NEtMe in tetrakis(ethylmethylamido)titanium with SiH4, giving the hydride and SiH3–NEtMe, in the gas", "ligands": {"NEtMe": "ethylmethylamido"}, "about": "Each species is calculated as one uncharged molecule in vacuum, in its lowest form found, whatever its form in a real solid, liquid or vapour. Molecules are chosen to fill series, and some have never been made.", "series": ["Exchange of X in TiX4 with SiH4, giving the hydride and SiH3–X, in the gas", "Exchange of NEtMe in Ti(NEtMe)4 with a co-reactant, in the gas"], "method": {"program": "The DFT code, in Gaussian basis sets, with all electrons and scalar relativity (X2C).", "structures": "Shapes, conformers and spins were searched with the learned potential OrbMol-v2. The lowest few of each spin were then relaxed in PBE0-D3(BJ), which also gave the harmonic vibrations. That used x2c-TZVPPall on C and H, and the energies' basis on other atoms.", "energies": "Single points on those structures, each with a search for lower electronic states, in x2c-TZVPPall (quadruple zeta from K on) with added diffuse functions, and with no counterpoise correction. Open shells are unrestricted, and so is a singlet where that lowers it. Each species has the spin that is lowest in ωB97M-V, which is the main method. ωB97M(2) is a double hybrid.", "thermal_terms": "An ideal gas at 1 bar, of rigid rotors with PBE0-D3(BJ)'s unscaled harmonic vibrations. The entropy of modes under about 100 cm⁻¹ is damped by Grimme's formula. Only one conformer counts, so entropies and free energies of floppy molecules are rough. All the methods share these terms, and the spin–orbit shift.", "charges_and_bond_orders": "Intrinsic charges and spin populations come from the DFT code's own form of intrinsic atomic orbitals, and bond orders are Wiberg–Mayer indices in similar orbitals.", "spin_orbit_coupling": "Only degenerate radicals' first-order lowering is counted, from their PBE0 orbitals, or for a free atom from the DFT code's built-in PBE atom."}, "check_against_measurements": "This reaction counts as unchecked, as the check had too few cases like it. On 30 measured exchange enthalpies (nearly all the mean, per ligand, of replacing all of a centre's halides, methyls or hydrides with HF or water), ωB97M-V is off by a mean of 5 kJ/mol (11%), and passes the marks that were set beforehand.", "check_of_the_search": "Of 139 random reactions that were searched again, with 2.5 times the effort and other random starts, 0 of 263 species and 2 of 32 saddles came out over 4 kJ/mol lower. The largest fall in a barrier was 41 kJ/mol (13%). The reaction enthalpies moved by a mean of 0.1 kJ/mol (0.04%). That leaves out 1 whose repeat hadn't ended.", "products_less_reactants": {"enthalpy_at_298_K_kJ_per_mol": {"ωB97M-V": 48.9, "PBE0-D3(BJ)": 56.8, "r²SCAN-D4": 61.1, "ωB97M(2)": 56.3}, "agreement": "The 4 values agree on its sign. They span 12 kJ/mol, or 25% of ωB97M-V's.", "its_parts_kJ_per_mol": {"ωB97M-V electronic energy": 49.3, "spin–orbit shift": 0.0, "PBE0-D3(BJ) zero-point energy": 3.3, "heating to 298 K": -3.7}, "PBE0-D3(BJ)_entropy_at_298_K_J_per_mol_K": 31, "ωB97M-V_Gibbs_energy_at_1_bar_kJ_per_mol": {"298 K": 40, "500 K": 32, "700 K": 23}, "D3(BJ)_dispersion's_part_of_PBE0's_value_kJ_per_mol": 14.4}, "barrier": {"path": "One step, in the reactant's spin, in which one molecule of silane passes a hydrogen to the centre and takes the ligand, through a four-membered ring. No other mechanism was searched, and one may be faster.", "no_result": "In 32 tries the learned potential OrbMol-v2 found no saddle point that joins these reactants and products. That doesn't show that there is none."}, "species": [{"species": "Ti(NEtMe)4", "name": "tetrakis(ethylmethylamido)titanium", "formula": "C12H32N4Ti", "spin": "singlet", "starts_relaxed": {"by the learned potential": 48, "by DFT, until clearly higher": 2}, "in_PBE0-D3(BJ)": {"bonds_to_the_centre": [{"ligand": "NEtMe", "count": 4, "distances_Å": {"Ti–N": 1.903}, "bond_order": 0.96, "relaxed_force_constant_N_per_m": 300, "ligand's_intrinsic_charge_e": -0.33}], "angles_degrees": {"N–Ti–N": [109, 110]}, "centre's_charge_e": {"intrinsic": 1.32, "Bader": 2.12}, "dipole_moment_D": 0.1, "highest_filled_level_eV": -5.7, "orbital_gap_eV": 5.26, "zero_point_energy_kJ_per_mol": 1155.6, "entropy_at_298_K_J_per_mol_K": 714, "strongest_harmonic_infrared_bands_[cm⁻¹,km/mol]": [[910, 160], [1018, 405], [2959, 164], [2969, 560], [3120, 181]], "atoms_Å": "Ti 0.000 0.000 0.000; C 3.824 1.124 -0.043; C 2.542 1.394 -0.819; N 1.346 1.345 -0.012; C 1.185 2.476 0.869; H 3.786 0.136 0.421; H 3.981 1.861 0.747; H 4.691 1.159 -0.706; H 2.448 0.657 -1.621; H 2.617 2.377 -1.309; H 1.965 2.529 1.641; H 1.209 3.425 0.314; H 0.224 2.422 1.387; C 0.140 -3.539 1.696; C -0.631 -2.227 1.670; N 0.192 -1.040 1.581; C 1.014 -0.799 2.735; H 0.758 -3.638 0.803; H -0.550 -4.386 1.731; H 0.790 -3.607 2.569; H -1.272 -2.167 2.564; H -1.315 -2.242 0.812; H 0.414 -0.781 3.658; H 1.794 -1.560 2.870; H 1.516 0.165 2.644; C -4.020 -0.152 0.178; C -2.849 0.539 0.865; N -1.727 0.800 -0.004; C -1.958 1.853 -0.962; H -4.423 0.451 -0.638; H -4.830 -0.333 0.887; H -3.706 -1.112 -0.237; H -3.200 1.484 1.309; H -2.505 -0.082 1.696; H -1.040 2.071 -1.518; H -2.271 2.785 -0.469; H -2.729 1.597 -1.701; C -1.557 -2.440 -2.688; C -0.692 -1.188 -2.681; N 0.198 -1.095 -1.547; C 1.332 -1.982 -1.619; H -0.953 -3.349 -2.703; H -2.205 -2.459 -3.567; H -2.189 -2.468 -1.798; H -0.107 -1.145 -3.613; H -1.345 -0.311 -2.686; H 1.948 -1.775 -2.507; H 1.047 -3.042 -1.659; H 1.973 -1.857 -0.742"}}, {"species": "SiH4", "name": "silane", "formula": "H4Si", "smiles": "[SiH4]", "spin": "singlet"}, {"species": "TiH(NEtMe)3", "name": "tris(ethylmethylamido)hydridotitanium", "formula": "C9H25N3Ti", "spin": "singlet", "starts_relaxed": {"by the learned potential": 56, "by DFT, until clearly higher": 2}, "in_PBE0-D3(BJ)": {"bonds_to_the_centre": [{"ligand": "H", "count": 1, "distances_Å": {"Ti–H": 1.743}, "bond_order": 0.76, "relaxed_force_constant_N_per_m": 150, "ligand's_intrinsic_charge_e": -0.39}, {"ligand": "NEtMe", "count": 3, "distances_Å": {"Ti–N": 1.878}, "bond_order": 1.03, "relaxed_force_constant_N_per_m": 323, "ligand's_intrinsic_charge_e": -0.27}], "angles_degrees": {"H–Ti–N": [109], "N–Ti–N": [110]}, "centre's_charge_e": {"intrinsic": 1.21, "Bader": 2.03}, "dipole_moment_D": 2.21, "highest_filled_level_eV": -6.25, "orbital_gap_eV": 5.73, "zero_point_energy_kJ_per_mol": 884.0, "entropy_at_298_K_J_per_mol_K": 590, "strongest_harmonic_infrared_bands_[cm⁻¹,km/mol]": [[638, 221], [1011, 247], [1635, 430], [2984, 451], [3125, 196]], "atoms_Å": "Ti 0.000 0.000 0.000; H 1.710 0.310 -0.133; C -3.245 2.030 1.038; C -1.937 2.323 0.318; N -0.838 1.500 0.758; C -0.289 1.852 2.047; H -3.539 0.991 0.877; H -3.159 2.194 2.114; H -4.043 2.676 0.667; H -1.677 3.385 0.446; H -2.080 2.163 -0.754; H -1.022 1.766 2.859; H 0.550 1.191 2.297; H 0.103 2.877 2.051; C -2.352 -2.460 2.036; C -1.053 -1.708 2.287; N -0.268 -1.502 1.095; C 0.421 -2.674 0.606; H -2.170 -3.454 1.623; H -2.911 -2.585 2.966; H -2.976 -1.909 1.329; H -1.287 -0.732 2.718; H -0.455 -2.248 3.035; H -0.266 -3.484 0.327; H 1.009 -2.427 -0.285; H 1.124 -3.068 1.351; C -2.943 -1.115 -2.412; C -1.460 -1.421 -2.259; N -0.700 -0.324 -1.713; C -0.453 0.766 -2.628; H -3.474 -1.976 -2.823; H -3.379 -0.872 -1.441; H -3.114 -0.270 -3.081; H -1.342 -2.284 -1.600; H -1.042 -1.710 -3.235; H 0.146 1.545 -2.141; H 0.113 0.433 -3.507; H -1.378 1.241 -2.981"}}, {"species": "SiH3(NEtMe)", "name": "(ethylmethylamino)silane", "formula": "C3H11NSi", "spin": "singlet", "starts_relaxed": {"by the learned potential": 24, "by DFT, until clearly higher": 3}, "in_PBE0-D3(BJ)": {"bonds_to_the_centre": [{"ligand": "H", "count": 1, "distances_Å": {"Si–H": 1.496}, "bond_order": 0.89, "relaxed_force_constant_N_per_m": 265, "ligand's_intrinsic_charge_e": -0.17}, {"ligand": "H", "count": 2, "distances_Å": {"Si–H": 1.486}, "bond_order": 0.94, "relaxed_force_constant_N_per_m": 279, "ligand's_intrinsic_charge_e": -0.14}, {"ligand": "NEtMe", "count": 1, "distances_Å": {"Si–N": 1.716}, "bond_order": 0.89, "relaxed_force_constant_N_per_m": 422, "ligand's_intrinsic_charge_e": -0.33}], "angles_degrees": {"H–Si–H": [107, 111], "H–Si–N": [108, 116]}, "centre's_charge_e": {"intrinsic": 0.78, "Bader": 2.82}, "dipole_moment_D": 1.12, "highest_filled_level_eV": -6.36, "orbital_gap_eV": 6.15, "zero_point_energy_kJ_per_mol": 356.1, "entropy_at_298_K_J_per_mol_K": 361, "strongest_harmonic_infrared_bands_[cm⁻¹,km/mol]": [[971, 323], [1238, 87], [2152, 170], [2215, 217], [2993, 72]], "atoms_Å": "Si 0.000 0.000 0.000; H 0.725 -1.274 -0.298; H -0.505 0.523 -1.296; H 0.982 0.931 0.613; C -0.967 -1.571 3.093; C -1.137 -0.176 2.508; N -1.332 -0.135 1.073; C -2.602 -0.643 0.613; H -1.845 -2.192 2.906; H -0.100 -2.073 2.658; H -0.823 -1.519 4.174; H -0.257 0.428 2.749; H -1.992 0.319 2.987; H -2.718 -1.727 0.747; H -3.422 -0.153 1.150; H -2.729 -0.429 -0.450"}}], "run_times": ["search over shapes, conformers and spins, with the learned potential OrbMol-v2, 4 runs (5 to 49 atoms): 10 to 634 s each on 4 vCPUs (AMD EPYC).", "PBE0-D3(BJ) relaxations and vibrations, in the DFT code (49 atoms): 437 s on 32 vCPUs (AMD EPYC).", "single points in four functionals, with PBE0's charges and bond orders, in the DFT code (49 atoms): 184 s on 32 vCPUs (AMD EPYC).", "PBE0-D3(BJ) relaxations and vibrations, in the DFT code, 2 runs (5 to 16 atoms): 10 to 67 s each on 4 vCPUs (AMD EPYC).", "single points in four functionals, with PBE0's charges and bond orders, in the DFT code, 2 runs (5 to 16 atoms): 12 to 74 s each on 4 vCPUs (AMD EPYC).", "PBE0-D3(BJ) relaxations and vibrations, in the DFT code (38 atoms): 373 s on 16 vCPUs (AMD EPYC).", "single points in four functionals, with PBE0's charges and bond orders, in the DFT code (38 atoms): 181 s on 16 vCPUs (AMD EPYC).", "search for the saddle point, with the learned potential OrbMol-v2 (54 atoms): 4,818 s on 4 vCPUs (AMD EPYC)."]}